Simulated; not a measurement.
{"formula": "Sr8NiZn2", "space_group": "C2/m", "property": "electric field gradients and quadrupole couplings", "method": {"name": "r²SCAN+rVV10", "program": "our DFT code", "known_error": "These runs use our DFT code's usual PAW data, as the ground state did."}, "notes": ["The gradients are for atoms at rest. Vzz is the tensor's principal value of largest size. A coupling is the size of eQVzz/h, for the isotope's tabulated quadrupole moment Q (Stone, IAEA, INDC(NDS)-0833, 2021). A site's number counts its element's sites in the structure's order.", "The gradients are those of the magnetic state, whose order, uneven filling of the orbitals or slight distortion can give a site a gradient or an asymmetry that the structure's symmetry forbids. Where it makes a site's atoms differ, the largest is given. An NQR line leaves out the hyperfine field of that order, which would split it.", "The remaining notes are on the crystal's structure and ground state.", "r²SCAN+rVV10 can give a metal moments that are too large, or that the real one lacks, and can choose the wrong order."], "caution": "Some of these results are doubtful; see the notes after them.", "structure": {"cell": {"a": 14.694, "b": 8.009, "c": 8.064, "beta": 91.31}, "sites": [["Sr", "4i", 0.1967, 0, 0.1135], ["Sr", "4i", 0.2953, 0, 0.6084], ["Sr", "8j", 0.0424, 0.2488, 0.7575], ["Ni", "2a", 0, 0, 0], ["Zn", "4i", 0.0877, 0, 0.4567]], "relaxed_in": "r²SCAN+rVV10", "starting_structure": "a calculated one from the Alexandria database"}, "values": {"sites": {"Sr1": {"Vzz_1e21_V_per_m2": -2.75, "asymmetry": 0.63, "isotope": "87Sr", "quadrupole_coupling_size_MHz": 20.3, "highest_NQR_line_MHz": 3.27}, "Sr2": {"Vzz_1e21_V_per_m2": 3.46, "asymmetry": 0.41, "isotope": "87Sr", "quadrupole_coupling_size_MHz": 25.5, "highest_NQR_line_MHz": 4.19}, "Sr3": {"Vzz_1e21_V_per_m2": 1.95, "asymmetry": 0.35, "isotope": "87Sr", "quadrupole_coupling_size_MHz": 14.4, "highest_NQR_line_MHz": 2.37}, "Ni": {"Vzz_1e21_V_per_m2": -1.72, "asymmetry": 0.03, "isotope": "61Ni", "quadrupole_coupling_size_MHz": 6.75, "highest_NQR_line_MHz": 3.37}, "Zn": {"Vzz_1e21_V_per_m2": -3.46, "asymmetry": 0.71, "Vzz_axis": "towards a neighbouring Zn", "isotope": "67Zn", "quadrupole_coupling_size_MHz": 10.2, "highest_NQR_line_MHz": 2.83}}}, "ground_state": {"method": "r²SCAN+rVV10", "program": "our DFT code", "energy_above_hull_meV_per_atom": 101, "magnetic_order": "ferromagnetic", "kind_of_order_is_decided_in_this_method": false}, "notes_on_the_results": {"notes": ["The gradient at Ni is less sure than the known error says. In our repeats of gradients over 0.3 × 10²¹ V/m² that passed our other checks, our DFT code's and VASP's sizes differed by over a quarter at 17 of 48 sites of Ni, against 4% of the sites of most other elements.", "At Sr1, Sr2, Sr3 and Ni, a coarser mesh of k-points may change the gradient by up to a quarter, or by 0.04 × 10²¹ V/m² where it is small.", "The remaining notes are on the crystal's structure and ground state.", "The magnetic order is undecided, since no order with opposed spins was tried."]}, "run_times": {"this_property": ["Our DFT code, r²SCAN+rVV10 single point with electric field gradients (11 atoms, 448 k-points, spin-polarised): 7.9 min on 16 vCPUs (Intel Xeon).", "Our DFT code, r²SCAN+rVV10 single point with electric field gradients on a coarser k-mesh as a check (11 atoms, 200 k-points, spin-polarised): 2.1 min on 16 vCPUs (Intel Xeon).", "Together these used 2.7 vCPU-hours."]}}